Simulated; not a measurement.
{"formula": "Tl3PmEr2Se6", "space_group": "C2/m", "property": "refractive index and optical absorption", "method": {"name": "r²SCAN+rVV10 by independent particles, moved to HSE06's gap, without excitons, local fields, phonons or spin–orbit coupling", "program": "our DFT code", "known_error": "We have no test with 4f electrons held in the core, and in our tests on 54 other crystals with direct gaps over 1.2 eV, it missed the refractive index measured below the gap by 3% on average."}, "notes": ["If p, d or f levels of Tl form a band edge, spin–orbit coupling mixes them, which can brighten a weak or forbidden transition, though not one that parity forbids. The 4f electrons of Pm and Er are held in the core, so every transition from or to them is missing, and the real crystal can absorb light below these onsets.", "The onsets share the error of HSE06's gap. In our tests on six semiconductors with 4f electrons in the core, HSE06's gap was narrower than the measured one, mostly an edge of absorption, by 0.35 eV on average and by up to 0.6.", "Coordinates of k are in the reciprocal axes of the conventional cell.", "The remaining notes are on the crystal's structure and ground state.", "Pm and Er are calculated as trivalent, with their 4f electrons held in the core, so those moments and levels are left out. Their PAW files are pslibrary's, regenerated with an added f projector that was set by agreement with VASP.", "The gap in r²SCAN+rVV10 is typically 20 to 30% too narrow, by our tests.", "The ground state's values with spin–orbit coupling are our DFT code's without it, plus the changes that VASP finds in r²SCAN, since our DFT code can't add it with our PAW files that hold 4f electrons in the core."], "caution": "Some of these results are doubtful; see the notes after them.", "values": {"refractive_index_at_long_wavelengths": 2.74, "electronic_permittivity": 7.51, "refractive_index_at_589_nm": 3.0, "refractive_index_at_589_nm_by_polarisation": {"along b": 2.96, "along a": 2.96, "perpendicular to the ab plane": 3.08}, "birefringence_at_long_wavelengths": 0.088, "birefringence_at_589_nm": 0.115, "abbe_number": null, "onset_of_direct_absorption_at_1_per_μm_eV": 2.81, "onset_above_band_gap_eV": 1.1, "onset_of_direct_absorption_at_10_per_μm_eV": 3.39, "direct_absorption_at_589_nm_per_μm": 0.016, "efficiency_of_an_ideal_solar_cell_0.5_μm_thick_by_direct_absorption_percent": 4.3}, "structure": {"cell": {"a": 7.179, "b": 12.428, "c": 8.053, "beta": 107.28}, "sites": [["Tl", "2a", 0, 0, 0], ["Tl", "4g", 0, 0.3359, 0], ["Pm", "2d", 0, 0.5, 0.5], ["Er", "4h", 0, 0.1669, 0.5], ["Se", "4i", 0.2253, 0, 0.7047], ["Se", "8j", 0.2404, 0.3286, 0.7073]], "relaxed_in": "r²SCAN+rVV10", "starting_structure": "a calculated one from the Alexandria database"}, "ground_state": {"method": "r²SCAN+rVV10", "program": "our DFT code", "energy_above_hull_meV_per_atom": 3, "magnetic_order_without_4f_moments": "none"}, "notes_on_the_results": {"notes": ["Every transition is moved up by 0.28 eV, which makes the least direct gap 2.10 eV, as in HSE06. The band gap in HSE06 is 1.71 eV, and without phonons nothing is absorbed between the two.", "The transition across r²SCAN+rVV10's least direct gap, at the zone-boundary point k = (0, 0, 0.5), is weak: its Kane energy 2|p|²/m is 0.11 eV, as a mean over polarisations. The first transition at that point whose mean Kane energy is 1 eV or more lies 1.11 eV higher.", "Direct absorption that is under 1 per μm, but can still matter in a thick piece, begins at the least direct gap of 2.10 eV.", "The polarisations' onsets lie close together: their spread, from where one reaches 1 per μm to where all do, is 0.06 eV.", "Up to 9 eV, the mean ε₂, smoothed by 0.1 eV, has peaks of 15 at 4.7 eV and 3.4 at 8.0 eV.", "Light of 589 nm lies above the direct gap, so the index there is the real part of a complex one, which we haven't tested and which can change fast with the wavelength. The mean index rises by 0.2476 from 656 to 486 nm, for an Abbe number of 8.1, which doesn't count, since the crystal absorbs at or near those wavelengths.", "Sunlight (AM1.5G) offers 22.3 mA/cm² above the band gap of 1.71 eV, of which a film 500 nm thick on a mirror, with no reflection at its front, absorbs 3.5 by direct transitions. With only the radiative loss of a perfect absorber with that gap, a film's efficiency would be 4.3%. With so indirect a gap a real film also absorbs with a phonon's help, as silicon does, and could be far more efficient.", "Spin–orbit coupling, which is left out, narrows the least direct gap by an estimated 0.18 eV, and may move the onsets by as much. The absorption at 589 nm could then be much stronger."]}, "run_times": {"this_property": ["Our DFT code, HSE06 single point with band energies (12 atoms, 48 k-points, bands at 4 k-points): 4.8 min on 16 vCPUs (Intel Xeon).", "Our DFT code, r²SCAN+rVV10 single point with independent-particle optics (12 atoms, 48 k-points, 160 bands, k·p interpolation between the k-points): 3.0 min on 4 vCPUs (Intel Xeon).", "Our DFT code, r²SCAN+rVV10 single point with independent-particle optics (12 atoms, 48 k-points, 1 k-point for the optics, 38 empty bands): 58 s on 4 vCPUs (Intel Xeon).", "Together these used 92 vCPU-minutes."]}}